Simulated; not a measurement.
{"formula": "Li2BiSbSe4", "space_group": "P2/m", "property": "band gap", "method": {"name": "HSE06, without phonons or spin–orbit coupling, but for the values that name the coupling", "program": "dft", "known_error": "In our tests on 56 compounds of Tl, Pb or Bi, HSE06 without spin–orbit coupling missed the measured gap by 0.5 eV on average, and was usually too wide."}, "notes": ["HSE06's band edges were sought on its k-mesh, at points where the ground state's bands lie at or near their edges, and where its own levels pointed to a narrower gap. So a place that symmetry doesn't fix is usually taken from those bands, and is only rough.", "The change that spin–orbit coupling makes to the gap is from HSE06 made self-consistent with it.", "In our tests on 16 gaps under 4 eV, HSE06 with the coupling was 0.2 eV narrower than measured on average, and it can be 1 eV narrower in an ionic crystal.", "Coordinates of k are in the reciprocal axes of the conventional cell.", "The remaining notes are on the crystal's structure and ground state.", "The ground state's two gaps alone don't show whether spin–orbit coupling has inverted the bands."], "structure": {"cell": {"a": 7.001, "b": 4.081, "c": 7.071, "beta": 109.67}, "sites": [["Li", "1a", 0, 0, 0], ["Li", "1f", 0, 0.5, 0.5], ["Bi", "1e", 0.5, 0.5, 0], ["Sb", "1g", 0.5, 0, 0.5], ["Se", "2m", 0.2383, 0, 0.7409], ["Se", "2n", 0.2413, 0.5, 0.2521]], "relaxed_in": "r²SCAN", "starting_structure": "a calculated one from the Alexandria database"}, "values": {"band_gap_eV": 1.27, "gap_type": "indirect, but nearly direct", "valence_top_at": "near k = (0.5, 0.07, −0.04)", "conduction_bottom_at": "zone-boundary point k = (0.5, 0, 0)", "least_direct_gap_eV": 1.29, "least_direct_gap_at": "zone-boundary point k = (0.5, 0, 0)", "band_gap_with_spin_orbit_eV": 0.88, "gap_type_with_spin_orbit": "direct, or nearly so", "least_direct_gap_with_spin_orbit_eV": 0.88}, "ground_state": {"method": "r²SCAN", "program": "dft", "energy_above_hull_meV_per_atom": 11, "band_gap_eV": 1.08, "band_gap_with_spin_orbit_eV": 0.71, "magnetic_order": "none"}, "notes_on_the_results": {"notes": ["At their nearest, the two edges' k-points lie 0.11 Å⁻¹ apart."]}, "run_times": {"this_property": ["HSE06 single point with band energies, 2 runs (8 atoms): 9 s (54 k-points, bands at 8 k-points) and 46 s (80 k-points, bands at 7 k-points) on 16 vCPUs.", "HSE06+SOC single point with band energies (8 atoms, 54 k-points, bands at 3 k-points): 82 s on 16 vCPUs (AMD EPYC).", "Together these used 37 vCPU-minutes."]}}